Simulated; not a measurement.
{"formula": "La2SbP", "space_group": "R-3m", "property": "electric field gradients and quadrupole couplings", "method": {"name": "r²SCAN+rVV10", "program": "our DFT code", "known_error": "In our tests on 74 crystals, 83 quadrupole couplings of various elements lay typically 10% from the measured ones, and within 25% four times in five, though small ones can be far off."}, "notes": ["The gradients are for atoms at rest. Vzz is the tensor's principal value of largest size. A coupling is the size of eQVzz/h, for the isotope's tabulated quadrupole moment Q (Stone, IAEA, INDC(NDS)-0833, 2021).", "Spin–orbit coupling is left out, which can move the gradients at and beside Sb. In our tests it moved some heavy elements' by next to nothing, and Bi's in Bi₂Se₃ by over half."], "caution": "Some of these results are doubtful; see the notes after them.", "values": {"sites": {"La": {"Vzz_1e21_V_per_m2": 0.64, "asymmetry": 0.0, "isotope": "139La", "quadrupole_coupling_size_MHz": 3.17, "highest_NQR_line_MHz": 0.68}, "Sb": {"Vzz_1e21_V_per_m2": -0.2, "asymmetry": 0.0, "Vzz_axis": "along c", "isotope": "121Sb", "quadrupole_coupling_size_MHz": 2.68, "highest_NQR_line_MHz": 0.803}, "P": {"Vzz_1e21_V_per_m2": -0.31, "asymmetry": 0.0}}}, "structure": {"cell": {"a": 4.428, "c": 21.939}, "sites": [["La", "6c", 0, 0, 0.2433], ["Sb", "3a", 0, 0, 0], ["P", "3b", 0, 0, 0.5]], "relaxed_in": "r²SCAN+rVV10", "starting_structure": "a calculated one from the Alexandria database"}, "ground_state": {"method": "r²SCAN+rVV10", "program": "our DFT code", "energy_above_hull_meV_per_atom": 30, "magnetic_order": "none"}, "repeats": [{"of": "a calculation of field gradients", "report": ["Electric field gradients at Sb, by VASP in r²SCAN+rVV10, for the crystal at rest. Vzz is the tensor's principal value of largest size, in 10²¹ V/m², and η its asymmetry. C_Q is the size of eQVzz/h, for ¹²¹Sb, which has spin 5/2 and Q = −543 mb. Every atom is held where it was in our DFT code's calculation of the field gradients.", "Sb: Vzz = −0.186 along c and η = 0, so ¹²¹Sb has C_Q = 2.44 MHz and its highest NQR line at 0.733 MHz.", "Vzz at other sites: La +0.63, P −0.29.", "Spin–orbit coupling is left out, which can move the gradients at and beside Sb.", "In our tests in r²SCAN, gradients of under 10²¹ V/m² differed between the two codes by 0.09 × 10²¹ or more at one site in ten.", "The number of sites follows from the structure, which the repeat holds, so it isn't checked."]}], "notes_on_the_results": {"notes": ["By Löwdin's projections, Sb's p orbital along the axis of Vzz holds 1.29 electrons, and the two across it 1.29 each on average. These counts move charge from anions to cations, so they compare only between sites with like neighbours, and to about 0.03 electron. In our tests an imbalance of under 0.2 electron followed the gradient poorly.", "At La and P, a coarser mesh of k-points may change the gradient by up to a quarter, or by 0.04 × 10²¹ V/m² where it is small."]}, "run_times": {"this_property": ["Our DFT code, r²SCAN+rVV10 single point with electric field gradients, 2 runs (4 atoms): 9 s (4,000 k-points) and 19 s (8,788 k-points) on 16 vCPUs (AMD EPYC).", "Our DFT code, r²SCAN+rVV10 single point (4 atoms, 1,728 k-points): 38 s on 4 vCPUs (Intel Xeon).", "Together these used 10 vCPU-minutes."]}}